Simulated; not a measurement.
{"formula": "Mg4AgGa5", "space_group": "P4/mmm", "property": "relaxed structure and formation energy", "method": {"name": "r²SCAN", "program": "dft", "known_error": "On alloys and other crystals with few anions or none in our tests, it missed measured formation enthalpies by 0.05 eV per atom and volumes by 1.5% on average. Its competing phases and elements may have used any of our builds. Put on one zero, their energies agreed within 0.13 meV per atom in nine of ten, but about one magnetic run in fifty ended in another state."}, "notes": ["The hull is built from a list of measured and predicted phases of these elements, in the same method. Most of those were relaxed by a learned potential and then loosely by DFT, which in a few left the potential's cell as it was.", "In our tests the cohesive energies of 22 transition metals missed by 0.4 eV per atom on average, and a compound carries its elements' errors in proportion.", "The states at the Fermi level are averaged over about 0.1 eV.", "A label such as Mg1 counts that element's sites, in the structure's order.", "The formation energy is relative to hcp Mg, fcc Ag and α-Ga.", "Our list of phases has no other structure of this formula, so none was compared."], "caution": "Some of these results are doubtful; see the notes after them.", "values": {"formation_energy_eV_per_atom": -0.089, "energy_above_hull_meV_per_atom": 77, "cohesive_energy_eV_per_atom": 2.48, "band_gap_eV": 0.0, "states_at_fermi_level_per_eV_per_atom": 0.31, "unenhanced_sommerfeld_coefficient_mJ_per_K2_per_mol_of_atoms": 0.74, "density_g_per_cm3": 5.11, "volume_Å3_per_atom": 18.01, "magnetic_order": "none", "dimensions_of_bonding": 3, "is_polar": false, "nearest_neighbours_Å": {"Ag–Ga": 2.86, "Mg–Ga": 2.94}, "neighbours": {"Mg1": "8 Ga (4 at 2.94 and 4 at 2.95 Å) and 4 Mg at 2.98 Å [cuboctahedron]", "Mg2": "8 Ga at 2.94 Å and 4 Mg at 2.98 Å [cuboctahedron]", "Ag": "8 Ga at 2.86 Å and 4 Ag at 2.98 Å [cuboctahedron]", "Ga1": "8 Mg at 2.94 Å and 4 Ga at 2.98 Å [cuboctahedron]", "Ga2": "4 Ag at 2.86 Å, 4 Mg at 2.95 Å and 4 Ga at 2.98 Å [cuboctahedron]", "Ga3": "8 Mg at 2.94 Å and 4 Ga at 2.98 Å [cuboctahedron]"}, "shortest_distances_of_other_pairs_Å": {"Mg–Ag": 4.0}, "lowest_mixture_of_other_formulas": [{"formula": "MgGa2", "space_group": "P6_3/mmc", "share_of_atoms": 0.6, "formation_energy_eV_per_atom": -0.149, "structure_is_from": "the Materials Project"}, {"formula": "MgAg", "space_group": "Pm-3m", "share_of_atoms": 0.2, "formation_energy_eV_per_atom": -0.211, "structure_is_from": "the Materials Project"}, {"formula": "MgGa", "space_group": "Cmcm", "share_of_atoms": 0.2, "formation_energy_eV_per_atom": -0.173, "structure_is_by_analogy": true}], "energy_above_that_mixture_meV_per_atom": 77}, "structure": {"cell": {"a": 2.978, "c": 20.305}, "sites": [["Mg", "2g", 0, 0, 0.1969], ["Mg", "2g", 0, 0, 0.3991], ["Ag", "1a", 0, 0, 0], ["Ga", "1d", 0.5, 0.5, 0.5], ["Ga", "2h", 0.5, 0.5, 0.0953], ["Ga", "2h", 0.5, 0.5, 0.2979]], "relaxed_in": "r²SCAN", "before_relaxation": {"source": "a calculated one from the Alexandria database", "space_group": "P4/mmm", "cell": {"a": 3.295, "c": 17.617}, "sites": [["Mg", "2g", 0, 0, 0.1958], ["Mg", "2g", 0, 0, 0.3985], ["Ag", "1a", 0, 0, 0], ["Ga", "1d", 0.5, 0.5, 0.5], ["Ga", "2h", 0.5, 0.5, 0.0933], ["Ga", "2h", 0.5, 0.5, 0.2968]]}}, "notes_on_the_results": {"notes": ["DFT reaches this structure both by itself and after a learned potential has taken the relaxation's first steps. No distortion of lower symmetry was looked for, except any that an order of spins or orbitals brings, so the crystal may be unstable against one.", "The crystal's relaxation moved far from the starting structure.", "No moments survive from a start with parallel spins."]}, "run_times": {"relaxation_and_ground_state": ["The learned potential PET-MAD, first guess at the structure, which DFT may not use (10 atoms): 12 s on 4 vCPUs (AMD EPYC).", "r²SCAN single point, 5 runs (10 atoms): from 8 s (196 k-points, light settings) to 13 s (50 k-points, spin-polarised) on 4 vCPUs (AMD EPYC), summing to 52 s.", "r²SCAN relaxation, 3 runs (10 atoms): from 12 s (72 k-points, 4 steps) to 19 s (200 k-points, 5 steps) on 4 vCPUs (AMD EPYC), summing to 47 s.", "r²SCAN relaxation (10 atoms, 256 k-points, 11 steps): 18 s on 16 vCPUs (AMD EPYC).", "r²SCAN single point with band energies (10 atoms, 242 k-points, bands at 147 k-points): 9 s on 16 vCPUs (AMD EPYC).", "Together these used 15 vCPU-minutes."]}}